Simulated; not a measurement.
{"formula": "Zr5CuSn3", "space_group": "P6_3/mcm", "property": "surface energy and work function", "of": {"face": "(0 0 0 1)", "terminations": ["Zr2Cu, with Zr3Sn3 at 1.47 Å beneath it as cut", "Zr3Sn3, with Zr2Cu at 1.47 Å beneath it as cut"]}, "method": {"name": "r²SCAN on a slab", "program": "dft", "known_error": "In our r²SCAN tests, work functions were 0.2 eV too low on average and up to 0.7 (37 faces of 16 crystals), and five elements' mean surface energies within 21% of measurement; compounds' are untested."}, "notes": ["The surface stress is rough: in our test on one face of a metal, it went from 0.8 to 1.9 N/m with the mesh and the thickness.", "The cut breaks 21.6 Zr–Zr (2.93 to 3.71 Å), 18.5 Zr–Sn (3.06 to 3.13 Å), 4.6 Sn–Sn (3.53 Å), 4.6 Zr–Cu (2.70 Å) and 1.5 Cu–Cu (2.93 Å) bonds per nm², for the two new faces together.", "The slab's two sides differ, so its energy and stress are their means, and any pair of numbers is in the order of the terminations.", "The slab is bare and stoichiometric. A learned potential (PET-OMat) chose its cut and starting positions, from which r²SCAN relaxed it, with its middle held. A reconstruction may have been missed, and no other thickness was tried.", "The values leave out spin–orbit coupling."], "values": {"mean_surface_energy_J_per_m2": 1.62, "work_function_eV": [3.08, 4.1], "mean_tensile_surface_stress_averaged_over_directions_N_per_m": 1.3, "outer_atoms_move_out_from_slab_middle_A": [{"Zr": -0.19, "Cu": -0.36}, {"Zr": -0.15, "Sn": 0.08}]}, "structure": {"cell": {"a": 8.651, "c": 5.869}, "sites": [["Zr", "4d", "1/3", "2/3", 0], ["Zr", "6g", 0.2616, 0, 0.25], ["Cu", "2b", 0, 0, 0], ["Sn", "6g", 0.6136, 0, 0.25]], "relaxed_in": "r²SCAN", "starting_structure": "a calculated one from the Materials Project", "slab": {"atoms": 36, "thickness_A": 11.7, "surface_cell": {"a": 8.65, "b": 8.65, "gamma": 120.0}}}, "ground_state": {"method": "r²SCAN", "program": "dft", "energy_above_hull_meV_per_atom": 0, "magnetic_order": "none"}, "notes_on_the_results": {"notes": ["Another cut of this face gives 1.59 J/m².", "Another cut of this face gives 1.6 J/m², as the mean of its two sides."]}, "run_times": {"this_property": ["The learned potential PET-OMat, first guess at the structure, which DFT may not use (18 atoms): 10 s on 4 vCPUs (Intel Xeon).", "The learned potential PET-OMat, screening and relaxations of candidate slabs, 3 runs (at most 112 atoms): from 58 s (1 face) to 4.6 min (11 faces) on 16 vCPUs, summing to 7.4 min.", "r²SCAN relaxation in a fixed cell (36 atoms, 35 k-points, cell with vacuum, 6 steps): 2.9 min on 4 vCPUs (Intel Xeon 6975P-C).", "r²SCAN relaxation in a fixed cell, 5 runs (cell with vacuum): from 51 s (36 atoms, 25 k-points, 6 steps) to 9.3 min (108 atoms, 12 k-points, 8 steps) on 16 vCPUs (Intel Xeon), summing to 27 min.", "r²SCAN single point, 8 runs: from 16 s (18 atoms, 588 k-points) to 6.8 min (108 atoms, 24 k-points, cell with vacuum) on 16 vCPUs, summing to 20 min.", "r²SCAN single point (18 atoms, 630 k-points): 2.9 min on 4 vCPUs (Intel Xeon Platinum 8488C).", "r²SCAN single point (36 atoms, 336 k-points): 6 s on one H100 GPU.", "Together these used 15 vCPU-hours and 6 s of an H100.", "These runs were for 6 cuts of its faces together."]}}